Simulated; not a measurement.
{"formula": "C11H16N4O5", "space_group": "P2_1", "property": "spin–orbit splittings at the band edges", "method": {"name": "r²SCAN with spin–orbit coupling", "program": "dft", "known_error": "In our tests on 11 semiconductors with no atom heavier than tellurium, r²SCAN's split-off energies were typically 5% under the measured ones (in Carrier and Wei, arXiv:cond-mat/0403409), while its gaps are usually too narrow, and its spin splittings have had only one test against measurement (Sakano et al., arXiv:1205.3005)."}, "notes": ["The bands, and so the gap, were made self-consistent with spin–orbit coupling, with no atom moved.", "Coordinates of k are in the reciprocal axes of the conventional cell.", "The remaining notes are on the crystal's structure and ground state.", "In a crystal of molecules, the gap in r²SCAN+rVV10 was typically 35 to 45% narrower than by G₀W₀ in our tests."], "values": {"r²SCAN_gap_without_the_coupling_eV": 4.31, "r²SCAN_gap_with_the_coupling_eV": 4.31, "valence_top_at": "zone-boundary point k = (0.5, 0, −0.5)", "conduction_bottom_at": "zone-boundary point k = (0, 0, 0.5)", "valence_spin_splitting_meV": 0, "valence_spin_splitting_coefficient_α_eV_Å": "under 0.05", "conduction_spin_splitting_meV": 0, "conduction_spin_splitting_coefficient_α_eV_Å": "under 0.05"}, "structure": {"cell": {"a": 4.863, "b": 15.245, "c": 8.584, "beta": 98.9}, "sites": [["C", "2a", -0.0019, 0, 0.3223], ["C", "2a", 0.0583, 0.7009, 0.4251], ["C", "2a", 0.0694, 0.5545, 0.8269], ["C", "2a", 0.1736, 0.3003, 0.4712], ["C", "2a", 0.2299, 0.0374, 0.4391], ["C", "2a", 0.2493, 0.361, 0.3493], ["C", "2a", 0.2693, 0.3131, 0.1936], ["C", "2a", 0.3005, 0.5127, 0.9433], ["C", "2a", 0.3195, 0.2815, 0.6171], ["C", "2a", 0.3906, 0.3763, 0.0853], ["C", "2a", 0.4144, 0.5759, 0.0791], ["H", "2a", 0.0063, 0.4285, 0.0273], ["H", "2a", 0.0601, 0.9331, 0.2952], ["H", "2a", 0.0627, 0.2911, 0.1394], ["H", "2a", 0.1148, 0.064, 0.116], ["H", "2a", 0.0985, 0.4141, 0.3241], ["H", "2a", 0.1369, 0.6196, 0.7955], ["H", "2a", 0.1852, 0.4928, 0.6196], ["H", "2a", 0.2124, 0.6529, 0.4049], ["H", "2a", 0.2393, 0.1871, 0.7857], ["H", "2a", 0.3945, 0.0342, 0.6576], ["H", "2a", 0.3685, 0.19, 0.292], ["H", "2a", 0.3529, 0.7509, 0.7072], ["H", "2a", 0.4514, 0.3905, 0.3923], ["H", "2a", 0.4755, 0.4975, 0.8817], ["H", "2a", 0.4763, 0.203, 0.121], ["H", "2a", 0.5145, 0.3059, 0.6787], ["O", "2a", 0.2313, 0.0082, 0.583], ["O", "2a", 0.357, 0.8783, 0.919], ["O", "2a", 0.3643, 0.5585, 0.2143], ["O", "2a", 0.4058, 0.0882, 0.4037], ["O", "2a", 0.4449, 0.1404, 0.9566], ["N", "2a", 0.0629, 0.7493, 0.5539], ["N", "2a", 0.1684, 0.2192, 0.6814], ["N", "2a", 0.2055, 0.4314, 0.0046], ["N", "2a", 0.4522, 0.2359, 0.2246]], "relaxed_in": "r²SCAN+rVV10", "starting_structure": "a measured one from the Crystallography Open Database"}, "ground_state": {"method": "r²SCAN+rVV10", "program": "dft", "energy_above_hull_meV_per_atom": 143, "magnetic_order": "none"}, "notes_on_the_results": {"notes": ["Without the coupling, neither edge is a threefold level that lies clear of the other bands, so no split-off energy is given.", "Spins at the valence edge: the band's two branches lie within 1 meV of each other. Near the zone-boundary point k = (0.5, 0, −0.5) they have no splitting that is linear in k, or one with a coefficient under 0.05 eV Å.", "Spins at the conduction edge: the band's two branches lie within 1 meV of each other. Near the zone-boundary point k = (0, 0, 0.5) they have no splitting that is linear in k, or one with a coefficient under 0.05 eV Å."]}, "run_times": {"this_property": ["r²SCAN single point, 2 runs (72 atoms): 16 s (64 k-points) and 20 s (16 k-points) on 16 vCPUs.", "r²SCAN single point with band energies, 2 runs (72 atoms, 16 k-points): 36 s (bands at 49 k-points) and 38 s (bands at 35 k-points) on 16 vCPUs (Intel Xeon).", "r²SCAN+SOC single point with band energies (72 atoms, 16 k-points, with a search for the band edges over many further k-points): 3.9 min on 16 vCPUs (Intel Xeon).", "Together these used 92 vCPU-minutes."]}}